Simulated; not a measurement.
{"formula": "CoAuO2", "space_group": "R-3m", "property": "relaxed structure and formation energy", "method": {"name": "r²SCAN+U (U = 2.3 eV on Co)", "program": "dft", "known_error": "On oxides and halides with a U in our tests, it missed measured formation enthalpies by 0.03 eV per atom and volumes by 1% on average. Its competing phases and elements may have used one too. Put on one zero, their energies agreed within 0.13 meV per atom in nine of ten, but about one magnetic run in fifty ended in another state."}, "notes": ["A learned potential took the relaxation's first steps, and DFT finished it. No distortion of lower symmetry was looked for, except any that an order of spins or orbitals brings, so the crystal may be unstable against one.", "The values with spin–orbit coupling rest on a further run, with no atom moved. All the others leave it out.", "The hull is built from a list of measured and predicted phases of these elements, in the same method. Most of those were relaxed by a learned potential and then loosely by DFT, which in a few left the potential's cell as it was.", "The energies of the metals with a U, and of O₂, F₂ and Cl₂, each have a shift that is fitted to measured formation enthalpies.", "The formation energy is relative to Co's fitted energy, fcc Au and O₂'s fitted energy.", "The relaxed crystal is itself among the listed phases, one from the Materials Project.", "In a compound of low-spin Fe, Co or Ni without moments, the gap in r²SCAN+U can be too wide as well as too narrow.", "With spin–orbit coupling a gap in r²SCAN+U is usually too narrow, so it needn't be nearer the real one than the gap without."], "caution": "Some of these results are doubtful; see the notes after them.", "values": {"formation_energy_eV_per_atom": -0.865, "energy_above_hull_meV_per_atom": 0, "band_gap_eV": 0.66, "gap_is_direct": false, "least_direct_gap_eV": 1.58, "density_g_per_cm3": 10.88, "volume_Å3_per_atom": 10.99, "magnetic_order": "none", "list_of_orders": [{"order": "no moments", "energy_meV_per_magnetic_atom": 0}, {"order": "parallel spins (2.0 μB on Co)", "energy_meV_per_magnetic_atom": 662}], "formation_energy_with_spin_orbit_eV_per_atom": -0.866, "band_gap_with_spin_orbit_eV": 0.55, "least_direct_gap_with_spin_orbit_eV": 1.46, "dimensions_of_bonding": 3, "is_polar": false, "nearest_neighbours_Å": {"Co–O": 1.92, "Au–O": 2.09}, "neighbours": {"Co": "6 O at 1.92 Å [CoO₆ octahedron, angles 82 to 98°]", "Au": "2 O at 2.09 Å (180° apart) and 6 Au at 2.89 Å", "O": "3 Co at 1.92 Å and 1 Au at 2.09 Å"}, "shortest_distances_of_other_pairs_Å": {"Co–Co": 2.89, "Co–Au": 3.46}, "lowest_mixture_of_other_formulas": [{"formula": "Co3O4", "space_group": "Fd-3m", "share_of_atoms": 0.583, "formation_energy_eV_per_atom": -1.309, "structure_is_from": "the Materials Project"}, {"formula": "Au2O3", "space_group": "Fdd2", "share_of_atoms": 0.278, "formation_energy_eV_per_atom": -0.233, "structure_is_from": "the Materials Project"}, {"formula": "Au", "share_of_atoms": 0.139}], "energy_above_that_mixture_meV_per_atom": -36}, "structure": {"cell": {"a": 2.891, "c": 18.217}, "sites": [["Co", "3a", 0, 0, 0], ["Au", "3b", 0, 0, 0.5], ["O", "6c", 0, 0, 0.3855]], "relaxed_in": "r²SCAN+U (U = 2.3 eV on Co)", "before_relaxation": {"source": "a calculated one from the Materials Project", "space_group": "R-3m", "cell": {"a": 2.885, "c": 18.263}, "sites": [["Co", "3a", 0, 0, 0], ["Au", "3b", 0, 0, 0.5], ["O", "6c", 0, 0, 0.3854]]}}, "notes_on_the_results": {"notes": ["With a gap as narrow as this crystal's, r²SCAN+U can put the wrong valley lowest, as it does in Ge.", "Through its 6 O, Co shares edges with 6 Co. That count leaves out Au.", "Another structure of this formula, one from the Materials Project in space group P6_3/mmc, is level with the crystal, and has nearly the same volume.", "This is the lowest state found from six collinear starts. The list's distances and energies, per Co, are from rougher runs with fewer k-points, on the structure relaxed from parallel spins. With the two compared states relaxed and with the full k-points, this state lies 340 meV per Co below parallel spins. In the list, the state at +662 is a metal.", "Occupations of the d shells' natural orbitals, out of 1 for each spin, with U = 2.3 eV on Co: Co, 0.99 × 3, 0.33 × 2 in both spins.", "A run that starts from free atoms' orbitals, with high parallel spins, ends instead in a metal with moments of 2.1 μB. That lies 168 meV per atom above the lowest state that a search of the orbitals finds, with both on a starting guess that a learned potential had relaxed and DFT hadn't.", "The band gap is indirect, from the zone-boundary point k = (0.5, 0, 0.5) to a point near k = (0, 0.34, 0.89). The least direct gap lies at a point near k = (0, 0.43, 0.95). Here k is in the reciprocal axes of the conventional cell."]}, "run_times": {"relaxation_and_ground_state": ["The learned potential PET-OMat, first guess at the structure, which DFT may not use (4 atoms): 12 s on 4 vCPUs (Intel Xeon).", "r²SCAN+U single point, 21 runs: from 5 s (4 atoms, 256 k-points, spin-polarised) to 22 s (8 atoms, 200 k-points, spin-polarised, light settings) on 4 vCPUs (AMD EPYC), summing to 3.7 min.", "r²SCAN+U single point (8 atoms, 880 k-points, spin-polarised): 33 s on 16 vCPUs (AMD EPYC).", "r²SCAN+U search for the lowest filling of the orbitals, 2 runs (4 atoms, 50 k-points, spin-polarised, light settings): 34 s to 1.8 min each on 4 vCPUs (AMD EPYC).", "r²SCAN+U relaxation, 3 runs (4 atoms, 6 steps): from 7 s (400 k-points) to 49 s (1,024 k-points, spin-polarised) on 4 vCPUs (AMD EPYC), summing to 94 s.", "r²SCAN+U relaxation, 4 runs (spin-polarised): from 48 s (4 atoms, 5,324 k-points, 4 steps) to 73 s (4 atoms, 5,324 k-points, 5 steps) on 16 vCPUs (AMD EPYC), summing to 4.0 min.", "r²SCAN+U single point with band energies, 4 runs (4 atoms, 1,024 k-points): from 7 s (bands at 87 k-points) to 9 s (bands at 268 k-points) on 4 vCPUs (AMD EPYC), summing to 30 s.", "r²SCAN+U+SOC single point with band energies, 2 runs (4 atoms, 338 k-points): 24 s (bands at 12 k-points) and 47 s (with a search for the band edges over many further k-points) on 4 vCPUs (AMD EPYC).", "Together these used 1.8 vCPU-hours."]}}